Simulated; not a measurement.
{"material": "amorphous La₀.₇Al₀.₃O₁.₅ on SiGe₃", "family": "amorphous insulators on silicon, germanium and other cubic channels", "design": {"channel": "SiGe3", "host": "La", "guest": "Al", "share": 0.3, "nitrogen": 0}, "what": "one periodic stack of partly crystallised La₀.₇Al₀.₃O₁.₅ and SiGe₃(001), with two interfaces", "formula": "Al14La32Ge64O85Si24", "method": "A stack is periodic, with two abrupt interfaces on SiGe₃(001), and has no native oxide, interlayer, hydrogen or fixed charge. The insulator has just enough extra anions to take the electrons of the faces' cut bonds. The channel is an unstrained, ordered cell of eight atoms, and not a random alloy. The insulator was melted and quenched between the faces by the learned potential PET-MAD, with every mass set to 25 u, under restraints that keep the channel whole, its back bonds free of anions, the anions apart and the film unpolarised. Then r²SCAN relaxed it for up to about eight steps at one k-point, with the channel's inner planes held, and lined up the two sides by the potentials at their atoms. The insulator's edges are medians over 6 cells of the glass alone, which PET-MAD quenched and r²SCAN relaxed. They are from PBE0 with 1/ε∞ of exact exchange, in one snapshot of PET-MAD's zero-point and 300 K vibrations. The channel's edges are HSE06's at r²SCAN's lattice, with the valence edge raised as spin–orbit coupling raises r²SCAN's. The code is our DFT code, but for the channel's lattice and spin–orbit shift and the glass's ε∞, which are VASP's.", "check_against_measurements": {"summary": "This method failed its check, against internal photoemission from one group on 12 channels and photoemission from seven groups on silicon. Between channels, a change in the insulator's conduction edge over the channel's valence edge was 0.68 eV off (root mean square), where 0.5 was allowed and predicting no change gives 0.70. A change of insulator was 0.69 eV off for electrons, against 0.64, and 0.87 for holes, against 0.92. Without silica, both were about twice as far off as predicting no change. Against internal photoemission, the conduction edges of insulators other than silica lay 0.5 eV too low on silicon, on average, and 0.5 eV too high on germanium. Barriers for holes were 0.7 eV too high on average, and Al₂O₃'s and HfO₂'s on silicon 0.9 to 2.3 eV too high. Nine of the alloy channels weren't compared, SiGe among them. The channel's gap, which the barrier for electrons subtracts, is unchecked, as are the density, the permittivity and the bonds.", "properties": {}}, "caveats": ["The potential feels no long-range field, and it sets where the ions near the interface end up, and so the interface's dipole. Melting eight pairs again in r²SCAN moved their mean barriers by up to 0.7 eV, and the standard errors leave that out.", "A stack has a gap if r²SCAN gives it over 0.3 eV at its one k-point. The others are averaged in, and the mean is unsound if they are the majority.", "By our own rule, a cell is partly crystallised if its cations' strongest Bragg peak is over half a perfect crystal's. Glassy ones have 0.15 to 0.4 of it, and some lie between.", "The hybrid's gaps of these glasses can miss those of real films by about 2 eV either way. Silica's is 9.9 eV against a measured 8.9 (Afanas'ev and Stesmans, 2000)."], "this_stack": {"electron_barrier_ev": 3.681, "hole_barrier_ev": 1.01, "r2scan_gap_at_one_k_point_ev": 0.039}, "mean_of_all_stacks": {"electron_barrier_ev": 2.613, "hole_barrier_ev": 2.075, "percent_with_a_gap": 80.0}, "partly_crystallised": true, "strongest_bragg_peak_of_the_cations": 0.503, "mean_atom_of_the_channel_faces": {"bonds_to_insulator_anions": 1.875, "bonds_to_insulator_cations": 0.062, "bonds_along_the_face": 0.0, "share_with_under_four_bonds": 0.125}, "largest_force_left_ev_angstrom": 0.278, "quench_ps": 14.1, "structure_from_learned_potential": {"lattice_angstrom": [[11.229, 0.0, 0.0], [0.0, 11.229, 0.0], [0.0, 0.0, 32.756]], "sites_fractional": [["Ge", 0.0007, 0.9803, 0.4276], ["Ge", 0.2605, 0.2693, 0.425], ["Ge", 0.9941, 0.4915, 0.4311], ["Ge", 0.2746, 0.772, 0.4254], ["Ge", 0.5011, 0.9793, 0.4217], ["Ge", 0.7695, 0.288, 0.4327], ["Ge", 0.4867, 0.4847, 0.4256], ["Ge", 0.7667, 0.7699, 0.4345], ["Ge", 0.3768, 0.1235, 0.3855], ["Ge", 0.3739, 0.622, 0.3829], ["Ge", 0.8728, 0.1289, 0.3911], ["Ge", 0.8722, 0.6296, 0.3885], ["Si", 0.1251, 0.3835, 0.3837], ["Si", 0.1317, 0.8758, 0.382], ["Si", 0.6341, 0.3818, 0.3845], ["Si", 0.646, 0.8735, 0.3826], ["Si", 0.2517, 0.0029, 0.3424], ["Si", 0.2479, 0.5009, 0.3418], ["Si", 0.756, 0.0066, 0.3434], ["Si", 0.753, 0.5058, 0.3434], ["Ge", 0.0007, 0.25, 0.345], ["Ge", 0.0016, 0.7481, 0.3436], ["Ge", 0.5048, 0.2533, 0.3441], ["Ge", 0.5069, 0.7522, 0.3434], ["Ge", 0.1264, 0.1236, 0.3], ["Ge", 0.3736, 0.3764, 0.3], ["Ge", 0.1264, 0.6236, 0.3], ["Ge", 0.3736, 0.8764, 0.3], ["Ge", 0.6264, 0.1236, 0.3], ["Ge", 0.8736, 0.3764, 0.3], ["Ge", 0.6264, 0.6236, 0.3], ["Ge", 0.8736, 0.8764, 0.3], ["Ge", 0.0014, 0.9986, 0.2562], ["Ge", 0.2486, 0.2514, 0.2562], ["Ge", 0.0014, 0.4986, 0.2562], ["Ge", 0.2486, 0.7514, 0.2562], ["Ge", 0.5014, 0.9986, 0.2562], ["Ge", 0.7486, 0.2514, 0.2562], ["Ge", 0.5014, 0.4986, 0.2562], ["Ge", 0.7486, 0.7514, 0.2562], ["Ge", 0.3736, 0.1236, 0.2133], ["Ge", 0.3736, 0.6236, 0.2133], ["Ge", 0.8736, 0.1236, 0.2133], ["Ge", 0.8736, 0.6236, 0.2133], ["Si", 0.1264, 0.3764, 0.2133], ["Si", 0.1264, 0.8764, 0.2133], ["Si", 0.6264, 0.3764, 0.2133], ["Si", 0.6264, 0.8764, 0.2133], ["Si", 0.2486, 0.9986, 0.1714], ["Si", 0.2486, 0.4986, 0.1714], ["Si", 0.7486, 0.9986, 0.1714], ["Si", 0.7486, 0.4986, 0.1714], ["Ge", 0.0014, 0.2514, 0.1714], ["Ge", 0.0014, 0.7514, 0.1714], ["Ge", 0.5014, 0.2514, 0.1714], ["Ge", 0.5014, 0.7514, 0.1714], ["Ge", 0.1264, 0.1236, 0.1286], ["Ge", 0.3736, 0.3764, 0.1286], ["Ge", 0.1264, 0.6236, 0.1286], ["Ge", 0.3736, 0.8764, 0.1286], ["Ge", 0.6264, 0.1236, 0.1286], ["Ge", 0.8736, 0.3764, 0.1286], ["Ge", 0.6264, 0.6236, 0.1286], ["Ge", 0.8736, 0.8764, 0.1286], ["Ge", 0.0059, 0.9982, 0.0835], ["Ge", 0.2519, 0.2495, 0.0835], ["Ge", 0.0087, 0.4975, 0.0855], ["Ge", 0.2454, 0.7505, 0.0839], ["Ge", 0.4975, 0.0053, 0.0851], ["Ge", 0.7465, 0.2509, 0.0837], ["Ge", 0.5062, 0.4956, 0.0841], ["Ge", 0.7514, 0.7467, 0.0865], ["Ge", 0.3813, 0.132, 0.0382], ["Ge", 0.3699, 0.6158, 0.0435], ["Ge", 0.8738, 0.1226, 0.0422], ["Ge", 0.8781, 0.6188, 0.0453], ["Si", 0.1409, 0.3865, 0.0416], ["Si", 0.1326, 0.8785, 0.0386], ["Si", 0.6267, 0.3737, 0.0384], ["Si", 0.632, 0.8817, 0.0483], ["Si", 0.2801, 0.9826, 0.9971], ["Si", 0.277, 0.4867, 0.9939], ["Si", 0.7623, 0.9767, 0.0029], ["Si", 0.7832, 0.4785, 0.0022], ["Ge", 0.9973, 0.2697, 0.0054], ["Ge", 0.9758, 0.7659, 0.0021], ["Ge", 0.4965, 0.2627, 0.9888], ["Ge", 0.4938, 0.7631, 0.0108], ["O", 0.7366, 0.0615, 0.7786], ["O", 0.6685, 0.1248, 0.8758], ["Al", 0.4301, 0.8259, 0.9342], ["O", 0.0216, 0.4989, 0.6958], ["Al", 0.47, 0.0143, 0.5134], ["Al", 0.2526, 0.6236, 0.9048], ["O", 0.7478, 0.5571, 0.9637], ["O", 0.8562, 0.8704, 0.9928], ["O", 0.3415, 0.4508, 0.6765], ["O", 0.1757, 0.8499, 0.5431], ["La", 0.3515, 0.1963, 0.5822], ["La", 0.5112, 0.559, 0.7211], ["O", 0.7476, 0.9353, 0.6091], ["La", 0.7321, 0.8523, 0.9032], ["La", 0.0372, 0.3504, 0.8291], ["O", 0.3766, 0.5608, 0.8796], ["La", 0.1945, 0.5182, 0.7354], ["La", 0.365, 0.8558, 0.7393], ["O", 0.6351, 0.6513, 0.881], ["La", 0.1733, 0.045, 0.6694], ["O", 0.9058, 0.3858, 0.7753], ["La", 0.439, 0.5358, 0.6029], ["La", 0.6673, 0.3108, 0.5446], ["O", 0.4934, 0.3218, 0.8868], ["La", 0.7075, 0.8591, 0.7642], ["La", 0.417, 0.3977, 0.8265], ["O", 0.4772, 0.8926, 0.8061], ["O", 0.9038, 0.8619, 0.4476], ["O", 0.5029, 0.555, 0.4726], ["La", 0.0136, 0.7666, 0.5061], ["Al", 0.1817, 0.1045, 0.4993], ["O", 0.7793, 0.8494, 0.8387], ["O", 0.966, 0.8782, 0.5639], ["O", 0.9855, 0.0896, 0.7125], ["O", 0.1128, 0.1105, 0.5472], ["O", 0.237, 0.7341, 0.4762], ["O", 0.0253, 0.8703, 0.6896], ["La", 0.9784, 0.3011, 0.7174], ["Al", 0.3057, 0.7841, 0.5254], ["O", 0.5511, 0.761, 0.7187], ["O", 0.8895, 0.3826, 0.4491], ["O", 0.0629, 0.9019, 0.8447], ["Al", 0.0309, 0.9522, 0.736], ["O", 0.185, 0.2681, 0.6258], ["La", 0.8413, 0.0306, 0.6643], ["O", 0.4405, 0.2031, 0.7992], ["O", 0.5905, 0.5583, 0.6539], ["O", 0.4398, 0.8626, 0.5235], ["O", 0.2248, 0.5575, 0.9554], ["O", 0.4298, 0.7458, 0.6164], ["O", 0.1149, 0.6587, 0.882], ["O", 0.9013, 0.9773, 0.9054], ["O", 0.5242, 0.7191, 0.9598], ["O", 0.8404, 0.6801, 0.5379], ["O", 0.6902, 0.2659, 0.4764], ["La", 0.9839, 0.7281, 0.8151], ["La", 0.098, 0.8837, 0.9078], ["Al", 0.7754, 0.582, 0.5763], ["O", 0.2559, 0.9808, 0.6032], ["La", 0.4756, 0.0579, 0.8517], ["O", 0.1852, 0.2411, 0.471], ["La", 0.9339, 0.6915, 0.7048], ["O", 0.2921, 0.8773, 0.6752], ["Al", 0.4971, 0.0897, 0.6748], ["O", 0.8853, 0.3805, 0.9874], ["O", 0.1293, 0.3943, 0.8952], ["O", 0.2316, 0.0268, 0.954], ["O", 0.8083, 0.4298, 0.5839], ["O", 0.7951, 0.7005, 0.6124], ["O", 0.3708, 0.3833, 0.9786], ["Al", 0.6412, 0.2784, 0.8708], ["O", 0.7679, 0.861, 0.6959], ["O", 0.6429, 0.3287, 0.8202], ["La", 0.595, 0.7207, 0.5136], ["O", 0.3269, 0.3859, 0.5533], ["O", 0.0522, 0.1757, 0.7926], ["O", 0.5381, 0.5561, 0.7984], ["O", 0.1956, 0.262, 0.7117], ["Al", 0.2797, 0.3078, 0.6684], ["O", 0.5161, 0.8921, 0.8974], ["La", 0.7521, 0.4966, 0.7998], ["O", 0.6213, 0.5763, 0.5607], ["La", 0.985, 0.2405, 0.5941], ["O", 0.0435, 0.2156, 0.9583], ["O", 0.285, 0.1392, 0.8664], ["O", 0.4588, 0.0562, 0.7259], ["La", 0.6848, 0.3562, 0.6534], ["O", 0.0736, 0.6679, 0.7586], ["O", 0.0663, 0.5521, 0.4738], ["Al", 0.3649, 0.8843, 0.6281], ["O", 0.3418, 0.6487, 0.7513], ["O", 0.7844, 0.1561, 0.5694], ["O", 0.3329, 0.088, 0.5127], ["O", 0.1843, 0.9788, 0.7462], ["O", 0.7014, 0.0247, 0.9627], ["O", 0.3723, 0.3767, 0.4424], ["La", 0.6123, 0.1989, 0.7556], ["O", 0.5557, 0.0218, 0.4686], ["La", 0.2362, 0.2413, 0.9198], ["La", 0.8388, 0.1728, 0.9246], ["La", 0.9041, 0.0431, 0.8261], ["O", 0.3508, 0.6409, 0.5412], ["O", 0.0235, 0.0492, 0.6188], ["O", 0.3006, 0.7734, 0.9134], ["La", 0.2449, 0.1612, 0.7748], ["O", 0.6519, 0.3939, 0.7251], ["O", 0.8791, 0.2552, 0.6543], ["O", 0.6411, 0.1566, 0.6784], ["O", 0.9328, 0.8944, 0.7711], ["La", 0.4832, 0.7121, 0.8399], ["O", 0.54, 0.3341, 0.5998], ["O", 0.4952, 0.9691, 0.6404], ["O", 0.727, 0.3587, 0.9064], ["O", 0.0925, 0.9997, 0.4709], ["O", 0.9103, 0.5382, 0.8503], ["O", 0.8078, 0.6702, 0.7643], ["La", 0.6217, 0.7837, 0.6498], ["O", 0.3911, 0.8838, 0.9861], ["O", 0.2303, 0.3824, 0.7933], ["O", 0.3975, 0.8653, 0.436], ["O", 0.554, 0.0866, 0.5521], ["O", 0.9326, 0.215, 0.8679], ["O", 0.7121, 0.8838, 0.5382], ["Al", 0.696, 0.0232, 0.5663], ["La", 0.5797, 0.5051, 0.9226], ["La", 0.9788, 0.5296, 0.9142], ["O", 0.383, 0.1891, 0.6575], ["Al", 0.8224, 0.8208, 0.5751], ["O", 0.0002, 0.7245, 0.9516], ["La", 0.2816, 0.4932, 0.5004], ["Al", 0.1042, 0.9687, 0.5757]]}, "structure_after_r2scan": {"lattice_angstrom": [[11.229, 0.0, 0.0], [0.0, 11.229, 0.0], [0.0, 0.0, 32.756]], "sites_fractional": [["Ge", 0.9944, 0.9763, 0.4265], ["Ge", 0.2564, 0.2683, 0.4252], ["Ge", 0.9886, 0.4872, 0.4307], ["Ge", 0.2664, 0.7705, 0.4248], ["Ge", 0.4952, 0.978, 0.4218], ["Ge", 0.7616, 0.2843, 0.4323], ["Ge", 0.4825, 0.4815, 0.4254], ["Ge", 0.7589, 0.7698, 0.437], ["Ge", 0.3723, 0.123, 0.3851], ["Ge", 0.3708, 0.6214, 0.3827], ["Ge", 0.869, 0.1265, 0.3904], ["Ge", 0.8665, 0.6297, 0.3882], ["Si", 0.1224, 0.3819, 0.3829], ["Si", 0.1255, 0.8732, 0.3808], ["Si", 0.629, 0.3798, 0.3835], ["Si", 0.6426, 0.872, 0.3825], ["Si", 0.249, 0.0003, 0.3425], ["Si", 0.2467, 0.4994, 0.3416], ["Si", 0.7527, 0.0043, 0.3432], ["Si", 0.7511, 0.5036, 0.3434], ["Ge", 0.9981, 0.2482, 0.3448], ["Ge", 0.9975, 0.7449, 0.3431], ["Ge", 0.5016, 0.2512, 0.3436], ["Ge", 0.5047, 0.7514, 0.3436], ["Ge", 0.1264, 0.1236, 0.3], ["Ge", 0.3736, 0.3764, 0.3], ["Ge", 0.1264, 0.6236, 0.3], ["Ge", 0.3736, 0.8764, 0.3], ["Ge", 0.6264, 0.1236, 0.3], ["Ge", 0.8736, 0.3764, 0.3], ["Ge", 0.6264, 0.6236, 0.3], ["Ge", 0.8736, 0.8764, 0.3], ["Ge", 0.0014, 0.9986, 0.2562], ["Ge", 0.2486, 0.2514, 0.2562], ["Ge", 0.0014, 0.4986, 0.2562], ["Ge", 0.2486, 0.7514, 0.2562], ["Ge", 0.5014, 0.9986, 0.2562], ["Ge", 0.7486, 0.2514, 0.2562], ["Ge", 0.5014, 0.4986, 0.2562], ["Ge", 0.7486, 0.7514, 0.2562], ["Ge", 0.3736, 0.1236, 0.2133], ["Ge", 0.3736, 0.6236, 0.2133], ["Ge", 0.8736, 0.1236, 0.2133], ["Ge", 0.8736, 0.6236, 0.2133], ["Si", 0.1264, 0.3764, 0.2133], ["Si", 0.1264, 0.8764, 0.2133], ["Si", 0.6264, 0.3764, 0.2133], ["Si", 0.6264, 0.8764, 0.2133], ["Si", 0.2486, 0.9986, 0.1714], ["Si", 0.2486, 0.4986, 0.1714], ["Si", 0.7486, 0.9986, 0.1714], ["Si", 0.7486, 0.4986, 0.1714], ["Ge", 0.0014, 0.2514, 0.1714], ["Ge", 0.0014, 0.7514, 0.1714], ["Ge", 0.5014, 0.2514, 0.1714], ["Ge", 0.5014, 0.7514, 0.1714], ["Ge", 0.1264, 0.1236, 0.1286], ["Ge", 0.3736, 0.3764, 0.1286], ["Ge", 0.1264, 0.6236, 0.1286], ["Ge", 0.3736, 0.8764, 0.1286], ["Ge", 0.6264, 0.1236, 0.1286], ["Ge", 0.8736, 0.3764, 0.1286], ["Ge", 0.6264, 0.6236, 0.1286], ["Ge", 0.8736, 0.8764, 0.1286], ["Ge", 0.0036, 0.0004, 0.0839], ["Ge", 0.2481, 0.2539, 0.0841], ["Ge", 0.0045, 0.5009, 0.0854], ["Ge", 0.2435, 0.7523, 0.0847], ["Ge", 0.4996, 0.003, 0.0856], ["Ge", 0.7463, 0.2517, 0.0846], ["Ge", 0.5002, 0.5005, 0.0845], ["Ge", 0.7501, 0.7479, 0.0862], ["Ge", 0.3701, 0.1216, 0.0407], ["Ge", 0.3655, 0.6201, 0.0428], ["Ge", 0.8701, 0.1238, 0.0427], ["Ge", 0.8763, 0.6231, 0.0435], ["Si", 0.1336, 0.3858, 0.0414], ["Si", 0.1272, 0.877, 0.0396], ["Si", 0.6342, 0.3859, 0.0407], ["Si", 0.6315, 0.8811, 0.0468], ["Si", 0.2722, 0.9773, 0.9983], ["Si", 0.2688, 0.4865, 0.9958], ["Si", 0.761, 0.9805, 0.0026], ["Si", 0.7826, 0.4839, 0.9994], ["Ge", 0.9906, 0.269, 0.0051], ["Ge", 0.9748, 0.7708, 0.9998], ["Ge", 0.481, 0.2787, 0.0033], ["Ge", 0.4905, 0.7652, 0.0101], ["O", 0.7217, 0.0674, 0.7734], ["O", 0.6305, 0.1022, 0.878], ["Al", 0.4107, 0.8197, 0.9343], ["O", 0.9927, 0.4913, 0.6972], ["Al", 0.4538, 0.012, 0.513], ["Al", 0.2389, 0.6255, 0.9065], ["O", 0.7452, 0.5588, 0.9603], ["O", 0.8579, 0.8787, 0.9919], ["O", 0.3159, 0.4502, 0.6725], ["O", 0.1579, 0.8439, 0.5416], ["La", 0.3363, 0.1922, 0.5821], ["La", 0.4871, 0.5538, 0.7211], ["O", 0.7275, 0.9293, 0.6079], ["La", 0.7046, 0.8941, 0.8978], ["La", 0.0134, 0.3577, 0.8271], ["O", 0.3672, 0.5652, 0.8831], ["La", 0.1713, 0.5159, 0.7334], ["La", 0.342, 0.8535, 0.7373], ["O", 0.62, 0.6385, 0.8714], ["La", 0.1503, 0.0401, 0.6665], ["O", 0.8694, 0.386, 0.7762], ["La", 0.4173, 0.5307, 0.6036], ["La", 0.6491, 0.309, 0.5455], ["O", 0.4331, 0.2707, 0.8919], ["La", 0.6848, 0.8597, 0.7638], ["La", 0.3873, 0.392, 0.8296], ["O", 0.4585, 0.8898, 0.8034], ["O", 0.8983, 0.8603, 0.447], ["O", 0.5038, 0.552, 0.4714], ["La", 0.9966, 0.7548, 0.5078], ["Al", 0.1688, 0.1067, 0.4986], ["O", 0.7638, 0.8615, 0.8359], ["O", 0.948, 0.87, 0.5631], ["O", 0.9677, 0.0781, 0.7096], ["O", 0.0929, 0.1062, 0.5449], ["O", 0.2251, 0.7317, 0.4745], ["O", 0.0086, 0.8561, 0.6885], ["La", 0.946, 0.2942, 0.7194], ["Al", 0.2896, 0.7807, 0.5244], ["O", 0.5292, 0.7579, 0.7181], ["O", 0.8844, 0.3769, 0.4459], ["O", 0.0459, 0.9008, 0.8409], ["Al", 0.0116, 0.9415, 0.7338], ["O", 0.1612, 0.2661, 0.6225], ["La", 0.8136, 0.0314, 0.6634], ["O", 0.406, 0.1985, 0.8015], ["O", 0.5694, 0.5541, 0.6541], ["O", 0.4222, 0.8604, 0.521], ["O", 0.2146, 0.5446, 0.9554], ["O", 0.4142, 0.7463, 0.6121], ["O", 0.1071, 0.6503, 0.8794], ["O", 0.8898, 0.9948, 0.9019], ["O", 0.514, 0.7188, 0.9587], ["O", 0.8223, 0.6717, 0.5371], ["O", 0.6809, 0.2656, 0.4755], ["La", 0.9553, 0.7267, 0.8162], ["La", 0.09, 0.9086, 0.9031], ["Al", 0.7597, 0.5735, 0.5759], ["O", 0.2371, 0.9772, 0.6008], ["La", 0.4276, 0.0482, 0.8516], ["O", 0.1765, 0.2449, 0.4702], ["La", 0.9035, 0.6814, 0.7074], ["O", 0.2679, 0.8678, 0.6723], ["Al", 0.4686, 0.0894, 0.6751], ["O", 0.8815, 0.3827, 0.986], ["O", 0.1115, 0.3865, 0.8932], ["O", 0.2252, 0.0309, 0.9568], ["O", 0.7981, 0.4218, 0.5822], ["O", 0.774, 0.6941, 0.6112], ["O", 0.3715, 0.3847, 0.9837], ["Al", 0.5903, 0.2544, 0.8804], ["O", 0.7502, 0.8539, 0.695], ["O", 0.5981, 0.3355, 0.8343], ["La", 0.5766, 0.7128, 0.5163], ["O", 0.3112, 0.3833, 0.5532], ["O", 0.0271, 0.185, 0.7877], ["O", 0.5057, 0.5415, 0.7964], ["O", 0.1658, 0.2684, 0.7087], ["Al", 0.2509, 0.3083, 0.6653], ["O", 0.4849, 0.8806, 0.8942], ["La", 0.7199, 0.4937, 0.806], ["O", 0.6061, 0.5616, 0.5605], ["La", 0.961, 0.2381, 0.5934], ["O", 0.0321, 0.2111, 0.9585], ["O", 0.2324, 0.0977, 0.8715], ["O", 0.4243, 0.0621, 0.7259], ["La", 0.659, 0.3481, 0.655], ["O", 0.044, 0.6585, 0.7593], ["O", 0.0551, 0.5446, 0.4744], ["Al", 0.3448, 0.8805, 0.6262], ["O", 0.3187, 0.6488, 0.7511], ["O", 0.766, 0.1506, 0.5685], ["O", 0.3192, 0.0886, 0.511], ["O", 0.1621, 0.9732, 0.7449], ["O", 0.6974, 0.0353, 0.9639], ["O", 0.3683, 0.3748, 0.4415], ["La", 0.5804, 0.1953, 0.7567], ["O", 0.5432, 0.0237, 0.4688], ["La", 0.225, 0.2367, 0.9185], ["La", 0.8315, 0.1848, 0.9234], ["La", 0.8889, 0.0494, 0.8212], ["O", 0.337, 0.6374, 0.5388], ["O", 0.0018, 0.043, 0.6167], ["O", 0.2723, 0.7726, 0.9211], ["La", 0.2213, 0.164, 0.7685], ["O", 0.6184, 0.3822, 0.7255], ["O", 0.852, 0.2497, 0.655], ["O", 0.6136, 0.1513, 0.68], ["O", 0.9104, 0.8863, 0.7682], ["La", 0.4579, 0.7058, 0.8335], ["O", 0.52, 0.326, 0.5998], ["O", 0.4704, 0.9681, 0.6412], ["O", 0.6694, 0.3328, 0.9185], ["O", 0.0898, 0.0045, 0.467], ["O", 0.8879, 0.5359, 0.8535], ["O", 0.7753, 0.6656, 0.7676], ["La", 0.6019, 0.778, 0.6495], ["O", 0.3865, 0.8852, 0.9869], ["O", 0.21, 0.3824, 0.7913], ["O", 0.3878, 0.8661, 0.4325], ["O", 0.5366, 0.0811, 0.5521], ["O", 0.8912, 0.2285, 0.8628], ["O", 0.6965, 0.8795, 0.5367], ["Al", 0.6785, 0.0181, 0.5651], ["La", 0.5699, 0.5195, 0.9196], ["La", 0.9735, 0.5353, 0.9145], ["O", 0.3555, 0.1884, 0.6569], ["Al", 0.8033, 0.8152, 0.5748], ["O", 0.0024, 0.7325, 0.9498], ["La", 0.2678, 0.4861, 0.5006], ["Al", 0.0849, 0.9649, 0.5739]]}, "definitions": "The barrier for holes is the channel's valence edge less the insulator's, and that for electrons is the insulator's conduction edge less the channel's. By our own rule, the glass's valence edge passes over one filled level for every 20 anions, which in oxides usually puts it 0.2 to 0.7 eV under the highest, and with nitrogen can put it further. Its conduction edge passes over up to as many empty levels that are spread over fewer than ten atoms.", "run_times": ["r²SCAN and HSE06 on the channel's crystal in our DFT code (8 atoms): 227 s on 16 vCPUs (AMD EPYC).", "melt, quench and vibrations of the glass with PET-MAD, 6 runs (100 atoms): 1,392 to 1,941 s each on 4 vCPUs (AMD EPYC).", "r²SCAN relaxation of the glass in our DFT code, 6 runs (100 atoms): 110 to 1,092 s each on 16 vCPUs (AMD EPYC, Intel Xeon).", "levels of the glass in our DFT code, once with HSE06 and twice with dielectric-dependent PBE0, 6 runs (100 atoms): 223 to 820 s each on 16 vCPUs (AMD EPYC, Intel Xeon).", "melt and quench of the insulator on the channel with PET-MAD, 10 runs (219 atoms): 623 to 1,328 s each on 16 vCPUs (AMD EPYC, Intel Xeon).", "r²SCAN relaxation of the stack in our DFT code, 10 runs (219 atoms): 292 to 923 s each on 16 vCPUs (AMD EPYC, Intel Xeon)."]}